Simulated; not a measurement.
{"formula": "Sc5Mg4Zn", "space_group": "P4/mmm", "property": "magnetic ground state among collinear orders", "method": {"name": "r²SCAN", "program": "dft", "known_error": "On metals with no moment on V to Ni or in an f shell in our tests, it told rightly whether a magnet has a net moment or is an antiferromagnet in 4 of 7, gave moments to 7 of 18 that have no magnetic order, and made weak magnets' moments several times too large. Its competing phases and elements may have used any of our builds. Put on one zero, their energies agreed within 0.13 meV per atom in nine of ten, but about one magnetic run in fifty ended in another state."}, "notes": ["The moments are spins alone, and a site's is that within a sphere whose radius is about 0.4 of its atom's shortest bond.", "A label such as Sc1 counts that element's sites, in the structure's order.", "The polarisation is averaged over about 0.1 eV."], "caution": "Some of these results are doubtful; see the notes after them.", "values": {"magnetic_order": "ferrimagnetic", "kind_of_order_is_decided_in_this_method": false, "net_moment_μB_per_formula_unit": 0.32, "magnetisation_T": 0.017, "site_moments_μB": {"Sc1": [0.25, -0.25], "Sc2": [0.24, -0.24], "Sc3": 0.08}, "spin_polarisation_at_fermi_level_percent": 8, "list_of_orders": [{"order": "the ground state's order (spins opposed in none of the Sc1–Sc1 pairs at 3.49 Å, all of the Sc1–Sc2 pairs at 3.77 Å and all of the Sc2–Sc2 pairs at 10.75 Å)", "energy_meV_per_magnetic_atom": -0.3}, {"order": "spins opposed in none of the Sc1–Sc1 pairs at 3.49 Å, all of the Sc1–Sc2 pairs at 3.77 Å and none of the Sc2–Sc2 pairs at 10.75 Å", "energy_meV_per_magnetic_atom": 0}, {"order": "spins opposed in none of the Sc1–Sc1 pairs at 3.49 Å, none of the Sc1–Sc2 pairs at 3.77 Å and all of the Sc2–Sc2 pairs at 10.75 Å (0.2 μB on only 2/3 of the Sc)", "energy_meV_per_magnetic_atom": 0.3}]}, "structure": {"cell": {"a": 3.491, "c": 18.281}, "sites": [["Sc", "1a", 0, 0, 0], ["Sc", "2g", 0, 0, 0.2061], ["Sc", "2g", 0, 0, 0.4141], ["Mg", "2h", 0.5, 0.5, 0.1031], ["Mg", "2h", 0.5, 0.5, 0.3085], ["Zn", "1d", 0.5, 0.5, 0.5]], "relaxed_in": "r²SCAN", "starting_structure": "a calculated one from the Alexandria database"}, "ground_state": {"method": "r²SCAN", "program": "dft", "energy_above_hull_meV_per_atom": 9}, "notes_on_the_results": {"notes": ["By their coarse meshes of k-points, the list's energies can be several meV off.", "The magnetic order is undecided, since the lowest states are too close to rank with confidence. The values are for one of them. Spins are parallel out to 3.49 Å, and opposed in all of the Sc1–Sc2 pairs at 3.77 Å and in none of the Sc1–Sc1 pairs at 4.94 Å. DFT often gives a metal weak moments that the real one lacks, so this one's may not be real.", "This is the lowest state found from 14 collinear starts. The list's distances and energies, per magnetic atom, are from rougher runs with fewer k-points, on the structure relaxed from parallel spins. With the full k-points, and relaxed only where that promised a gain, this state lies 0.5 meV per magnetic atom below the state whose large Sc spins are parallel. Relaxing this order promised next to no gain, so its structure is the one to which the parallel start relaxed. The list leaves out further states, from +1.5 up. The atoms that count as magnetic here are 3/5 of the Sc."]}}